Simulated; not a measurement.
{"formula": "MgZrPt2", "space_group": "Fm-3m", "property": "relaxed structure and formation energy", "method": {"name": "r²SCAN", "program": "our DFT code", "known_error": "On alloys and other crystals with few anions or none in our tests, it missed measured formation enthalpies by 0.05 eV per atom and volumes by 1.5% on average. Its competing phases and elements may have used any of our builds. Put on one zero, their energies agreed within 0.13 meV per atom in nine of ten, but about one magnetic run in fifty ended in another state."}, "notes": ["A learned potential took the relaxation's first steps, and DFT finished it. No distortion of lower symmetry was looked for, except any that an order of spins or orbitals brings, so the crystal may be unstable against one.", "The values with spin–orbit coupling rest on a further run, with no atom moved. All the others leave it out. In our tests on six compounds, our DFT code and VASP differed by 0.01 eV per atom on average in the coupling's effect on the formation energy.", "The hull is built from a list of measured and predicted phases of these elements, in the same method. Most of those were relaxed by a learned potential and then loosely by DFT, which in a few left the potential's cell as it was.", "In our tests the cohesive energies of 22 transition metals missed by 0.4 eV per atom on average, and a compound carries its elements' errors in proportion.", "The states at the Fermi level are averaged over about 0.1 eV.", "The formation energy is relative to hcp Mg, ω-Zr (lower in r²SCAN than its usual form) and fcc Pt.", "Our list of phases has no other structure of this formula, so none was compared.", "The relaxed crystal is itself among the listed phases, one from the Materials Project."], "values": {"formation_energy_eV_per_atom": -1.034, "energy_above_hull_meV_per_atom": 26, "cohesive_energy_eV_per_atom": 5.72, "band_gap_eV": 0.0, "states_at_fermi_level_per_eV_per_atom": 0.5, "unenhanced_sommerfeld_coefficient_mJ_per_K2_per_mol_of_atoms": 1.17, "density_g_per_cm3": 12.13, "volume_Å3_per_atom": 17.3, "magnetic_order": "none", "formation_energy_with_spin_orbit_eV_per_atom": -1.006, "band_gap_with_spin_orbit_eV": 0.0, "states_at_fermi_level_with_spin_orbit_per_eV_per_atom": 0.49, "dimensions_of_bonding": 3, "is_polar": false, "nearest_neighbours_Å": {"Mg–Pt": 2.82, "Zr–Pt": 2.82}, "neighbours": {"Mg": "8 Pt at 2.82 Å and 6 Zr at 3.26 Å", "Zr": "8 Pt at 2.82 Å and 6 Mg at 3.26 Å", "Pt": "4 Mg at 2.82 Å, 4 Zr at 2.82 Å and 6 Pt at 3.26 Å"}, "lowest_mixture_of_other_formulas": [{"formula": "MgPt", "space_group": "P4/mmm", "share_of_atoms": 0.5, "formation_energy_eV_per_atom": -0.912, "structure_is_by_analogy": true}, {"formula": "ZrPt", "space_group": "Cmcm", "share_of_atoms": 0.5, "formation_energy_eV_per_atom": -1.207, "structure_is_from": "the Materials Project"}], "energy_above_that_mixture_meV_per_atom": 26}, "structure": {"cell": {"a": 6.518}, "sites": [["Mg", "4a", 0, 0, 0], ["Zr", "4b", 0.5, 0.5, 0.5], ["Pt", "8c", 0.25, 0.25, 0.25]], "relaxed_in": "r²SCAN", "before_relaxation": {"source": "a calculated one from the Alexandria database", "space_group": "Fm-3m", "cell": {"a": 6.564}, "sites": [["Mg", "4a", 0, 0, 0], ["Zr", "4b", 0.5, 0.5, 0.5], ["Pt", "8c", 0.25, 0.25, 0.25]]}}, "notes_on_the_results": {"notes": ["No lower state came from starting with parallel or opposed spins."]}, "run_times": {"relaxation_and_ground_state": ["The learned potential PET-MAD, first guess at the structure, which DFT may not use (4 atoms): 13 s on 4 vCPUs (AMD EPYC).", "Our DFT code, r²SCAN single point, 7 runs: from 4 s (4 atoms, 8×8×8 k-mesh, light settings) to 16 s (8 atoms, 256 k-points, spin-polarised, light settings) on 4 vCPUs (AMD EPYC), summing to 55 s.", "Our DFT code, r²SCAN relaxation, 2 runs (4 atoms, 4 steps): 7 s (8×8×8 k-mesh) and 11 s (15×15×15 k-mesh) on 4 vCPUs (AMD EPYC).", "Our DFT code, r²SCAN single point with band energies (4 atoms, 9×9×9 k-mesh, bands at 108 k-points): 8 s on 4 vCPUs (AMD EPYC).", "Our DFT code, r²SCAN single point with density of states (4 atoms, 2,000 k-points): 7 s on 4 vCPUs (AMD EPYC).", "Our DFT code, r²SCAN+SOC single point with density of states (4 atoms, 2,000 k-points): 7 s on 16 vCPUs (AMD EPYC).", "Together these used 8.6 vCPU-minutes."]}}